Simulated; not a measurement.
{"material": "amorphous Al₀.₇Ti₀.₃O₁.₆₅ on AlGaAs₂", "family": "amorphous insulators on silicon, germanium and other cubic channels", "design": {"channel": "AlGaAs2", "host": "Al", "guest": "Ti", "share": 0.3, "nitrogen": 0}, "what": "one periodic stack of amorphous Al₀.₇Ti₀.₃O₁.₆₅ and AlGaAs₂(001), with two interfaces", "formula": "Al64Ga24Ti17As40O106", "method": "A stack is periodic, with two abrupt interfaces on AlGaAs₂(001), and has no native oxide, interlayer, hydrogen or fixed charge. Both of the channel's faces end in Al and Ga. The insulator has just enough extra anions to take the electrons of the faces' cut bonds. The channel is an unstrained, ordered cell of eight atoms, and not a random alloy. The insulator was melted and quenched between the faces by the learned potential PET-MAD, with every mass set to 25 u, under restraints that keep the channel whole, its back bonds free of anions, the anions apart and the film unpolarised. Then r²SCAN relaxed it for up to about eight steps at one k-point, with the channel's inner planes held, and lined up the two sides by the potentials at their atoms. The insulator's edges are medians over 6 cells of the glass alone, which PET-MAD quenched and r²SCAN relaxed. They are from PBE0 with 1/ε∞ of exact exchange, in one snapshot of PET-MAD's zero-point and 300 K vibrations. The channel's edges are HSE06's at r²SCAN's lattice, with the valence edge raised as spin–orbit coupling raises r²SCAN's. The code is our DFT code, but for the channel's lattice and spin–orbit shift and the glass's ε∞, which are VASP's.", "check_against_measurements": {"summary": "This method failed its check, against internal photoemission from one group on 12 channels and photoemission from seven groups on silicon. Between channels, a change in the insulator's conduction edge over the channel's valence edge was 0.68 eV off (root mean square), where 0.5 was allowed and predicting no change gives 0.70. A change of insulator was 0.69 eV off for electrons, against 0.64, and 0.87 for holes, against 0.92. Without silica, both were about twice as far off as predicting no change. Against internal photoemission, the conduction edges of insulators other than silica lay 0.5 eV too low on silicon, on average, and 0.5 eV too high on germanium. Barriers for holes were 0.7 eV too high on average, and Al₂O₃'s and HfO₂'s on silicon 0.9 to 2.3 eV too high. Nine of the alloy channels weren't compared, SiGe among them. The channel's gap, which the barrier for electrons subtracts, is unchecked, as are the density, the permittivity and the bonds.", "properties": {}}, "caveats": ["The potential feels no long-range field, and it sets where the ions near the interface end up, and so the interface's dipole. Melting eight pairs again in r²SCAN moved their mean barriers by up to 0.7 eV, and the standard errors leave that out.", "A stack has a gap if r²SCAN gives it over 0.3 eV at its one k-point. The others are averaged in, and the mean is unsound if they are the majority.", "By our own rule, a cell is partly crystallised if its cations' strongest Bragg peak is over half a perfect crystal's. Glassy ones have 0.15 to 0.4 of it, and some lie between.", "The hybrid's gaps of these glasses can miss those of real films by about 2 eV either way. Silica's is 9.9 eV against a measured 8.9 (Afanas'ev and Stesmans, 2000)."], "this_stack": {"electron_barrier_ev": 0.381, "hole_barrier_ev": 3.948, "r2scan_gap_at_one_k_point_ev": 0.684}, "mean_of_all_stacks": {"electron_barrier_ev": 0.657, "hole_barrier_ev": 3.669, "percent_with_a_gap": 100.0}, "partly_crystallised": false, "strongest_bragg_peak_of_the_cations": 0.165, "mean_atom_of_the_channel_faces": {"bonds_to_insulator_anions": 2.125, "bonds_to_insulator_cations": 0.562, "bonds_along_the_face": 0.0, "share_with_under_four_bonds": 0.062}, "largest_force_left_ev_angstrom": 0.096, "quench_ps": 13.8, "structure_from_learned_potential": {"lattice_angstrom": [[11.347, 0.0, 0.0], [0.0, 11.347, 0.0], [0.0, 0.0, 32.385]], "sites_fractional": [["Al", 0.0197, 0.0278, 0.45], ["Ga", 0.2314, 0.2374, 0.4177], ["Al", 0.04, 0.5216, 0.4479], ["Ga", 0.2366, 0.7429, 0.4306], ["Al", 0.5102, 0.0066, 0.4452], ["Ga", 0.7186, 0.2325, 0.4273], ["Al", 0.5111, 0.5044, 0.453], ["Ga", 0.7287, 0.7227, 0.4337], ["As", 0.1073, 0.3876, 0.3893], ["As", 0.3804, 0.1108, 0.3919], ["As", 0.1156, 0.8866, 0.3944], ["As", 0.3794, 0.6134, 0.3988], ["As", 0.6128, 0.3857, 0.3914], ["As", 0.8746, 0.1143, 0.3967], ["As", 0.617, 0.8719, 0.3959], ["As", 0.8835, 0.6142, 0.3989], ["Al", 0.9898, 0.245, 0.3502], ["Ga", 0.2466, 0.9954, 0.3494], ["Al", 0.9981, 0.7499, 0.3526], ["Ga", 0.252, 0.5025, 0.35], ["Al", 0.5007, 0.2499, 0.3502], ["Ga", 0.7475, 0.9945, 0.3516], ["Al", 0.4959, 0.7449, 0.3519], ["Ga", 0.7513, 0.4974, 0.3515], ["As", 0.1246, 0.125, 0.3066], ["As", 0.3754, 0.375, 0.3066], ["As", 0.1246, 0.625, 0.3066], ["As", 0.3754, 0.875, 0.3066], ["As", 0.6246, 0.125, 0.3066], ["As", 0.8754, 0.375, 0.3066], ["As", 0.6246, 0.625, 0.3066], ["As", 0.8754, 0.875, 0.3066], ["Al", 0.0, 0.0, 0.2628], ["Ga", 0.25, 0.25, 0.2628], ["Al", 0.0, 0.5, 0.2628], ["Ga", 0.25, 0.75, 0.2628], ["Al", 0.5, 0.0, 0.2628], ["Ga", 0.75, 0.25, 0.2628], ["Al", 0.5, 0.5, 0.2628], ["Ga", 0.75, 0.75, 0.2628], ["As", 0.1246, 0.375, 0.219], ["As", 0.3754, 0.125, 0.219], ["As", 0.1246, 0.875, 0.219], ["As", 0.3754, 0.625, 0.219], ["As", 0.6246, 0.375, 0.219], ["As", 0.8754, 0.125, 0.219], ["As", 0.6246, 0.875, 0.219], ["As", 0.8754, 0.625, 0.219], ["Al", 0.0, 0.25, 0.1752], ["Ga", 0.25, 0.0, 0.1752], ["Al", 0.0, 0.75, 0.1752], ["Ga", 0.25, 0.5, 0.1752], ["Al", 0.5, 0.25, 0.1752], ["Ga", 0.75, 0.0, 0.1752], ["Al", 0.5, 0.75, 0.1752], ["Ga", 0.75, 0.5, 0.1752], ["As", 0.1246, 0.125, 0.1314], ["As", 0.3754, 0.375, 0.1314], ["As", 0.1246, 0.625, 0.1314], ["As", 0.3754, 0.875, 0.1314], ["As", 0.6246, 0.125, 0.1314], ["As", 0.8754, 0.375, 0.1314], ["As", 0.6246, 0.625, 0.1314], ["As", 0.8754, 0.875, 0.1314], ["Al", 0.9983, 0.0061, 0.0842], ["Ga", 0.2385, 0.2613, 0.0888], ["Al", 0.9943, 0.5064, 0.0888], ["Ga", 0.2433, 0.7587, 0.0856], ["Al", 0.4989, 0.0048, 0.0897], ["Ga", 0.749, 0.2494, 0.0852], ["Al", 0.4988, 0.5069, 0.085], ["Ga", 0.7518, 0.7457, 0.089], ["As", 0.1155, 0.3867, 0.044], ["As", 0.3727, 0.1379, 0.0518], ["As", 0.1169, 0.8839, 0.0349], ["As", 0.3766, 0.6455, 0.0412], ["As", 0.6338, 0.3865, 0.041], ["As", 0.8766, 0.1307, 0.0378], ["As", 0.6328, 0.8832, 0.0487], ["As", 0.8909, 0.6451, 0.0456], ["Al", 0.9844, 0.2813, 0.994], ["Ga", 0.2742, 0.0046, 0.0046], ["Al", 0.0003, 0.7662, 0.9802], ["Ga", 0.2133, 0.5462, 0.0061], ["Al", 0.4809, 0.2713, 0.0064], ["Ga", 0.7693, 0.9719, 0.9987], ["Al", 0.4939, 0.798, 0.002], ["Ga", 0.791, 0.5012, 0.0038], ["O", 0.5768, 0.7693, 0.5418], ["O", 0.787, 0.1321, 0.6088], ["O", 0.5671, 0.5059, 0.673], ["O", 0.1588, 0.2082, 0.5362], ["O", 0.0624, 0.7771, 0.9252], ["Al", 0.4344, 0.1809, 0.634], ["O", 0.3773, 0.0253, 0.8379], ["O", 0.1039, 0.9523, 0.8556], ["O", 0.6802, 0.7599, 0.8902], ["O", 0.0767, 0.2045, 0.9639], ["Ti", 0.5579, 0.2198, 0.7732], ["O", 0.0022, 0.5489, 0.9023], ["O", 0.9883, 0.49, 0.5851], ["Ti", 0.7453, 0.5787, 0.5973], ["Al", 0.2023, 0.3305, 0.8605], ["O", 0.8116, 0.827, 0.7991], ["O", 0.3282, 0.2015, 0.5954], ["O", 0.4955, 0.3634, 0.4755], ["O", 0.2599, 0.552, 0.9493], ["Al", 0.3188, 0.9082, 0.6614], ["O", 0.3161, 0.8139, 0.8216], ["Al", 0.0984, 0.7689, 0.5016], ["O", 0.5011, 0.0635, 0.7586], ["O", 0.7808, 0.5789, 0.9479], ["Al", 0.0656, 0.5702, 0.851], ["Al", 0.1503, 0.9478, 0.5773], ["O", 0.2095, 0.4169, 0.6272], ["O", 0.3186, 0.3919, 0.5417], ["O", 0.199, 0.8901, 0.6985], ["Ti", 0.4299, 0.92, 0.7821], ["Al", 0.7409, 0.7299, 0.9432], ["Ti", 0.7578, 0.3539, 0.8338], ["O", 0.0098, 0.7332, 0.7425], ["Al", 0.3004, 0.1423, 0.5462], ["O", 0.4143, 0.5118, 0.5924], ["O", 0.0826, 0.5612, 0.6748], ["Ti", 0.5257, 0.0421, 0.8577], ["O", 0.9947, 0.0775, 0.6621], ["O", 0.4641, 0.5793, 0.5051], ["O", 0.5962, 0.1313, 0.4483], ["O", 0.8449, 0.7154, 0.5873], ["Ti", 0.0964, 0.7351, 0.6974], ["O", 0.6019, 0.4173, 0.8343], ["Ti", 0.0841, 0.2529, 0.4928], ["Ti", 0.4831, 0.3116, 0.8678], ["Al", 0.681, 0.2505, 0.6006], ["Al", 0.3641, 0.3187, 0.497], ["O", 0.4118, 0.5754, 0.8156], ["Al", 0.1307, 0.6258, 0.9278], ["O", 0.2892, 0.0905, 0.9505], ["O", 0.2393, 0.3396, 0.915], ["O", 0.1176, 0.6526, 0.4586], ["Al", 0.0166, 0.8286, 0.8761], ["O", 0.583, 0.1474, 0.628], ["Al", 0.877, 0.4734, 0.923], ["O", 0.3723, 0.7739, 0.5639], ["O", 0.9769, 0.6688, 0.5183], ["O", 0.6057, 0.2745, 0.5552], ["O", 0.4101, 0.9184, 0.9821], ["O", 0.5048, 0.9406, 0.9054], ["O", 0.9299, 0.0952, 0.9032], ["O", 0.4753, 0.1598, 0.8979], ["O", 0.4609, 0.3469, 0.7701], ["Al", 0.9823, 0.118, 0.7686], ["O", 0.0143, 0.9561, 0.768], ["O", 0.8107, 0.921, 0.635], ["O", 0.4251, 0.7038, 0.8932], ["Ti", 0.2518, 0.5588, 0.6743], ["O", 0.7972, 0.4668, 0.7177], ["Ti", 0.7234, 0.8597, 0.8426], ["Al", 0.3323, 0.3692, 0.5977], ["Ti", 0.6919, 0.5782, 0.7017], ["O", 0.3883, 0.0612, 0.6693], ["O", 0.1945, 0.6351, 0.8746], ["Al", 0.3553, 0.5471, 0.5429], ["Al", 0.6749, 0.0119, 0.6299], ["O", 0.1144, 0.4332, 0.8364], ["O", 0.7379, 0.7705, 0.4898], ["O", 0.471, 0.4151, 0.9081], ["Al", 0.3466, 0.426, 0.94], ["O", 0.0187, 0.9087, 0.4892], ["Al", 0.5134, 0.4821, 0.7939], ["Al", 0.9612, 0.8096, 0.7854], ["O", 0.7089, 0.2723, 0.7745], ["O", 0.6891, 0.4142, 0.6102], ["O", 0.3485, 0.3186, 0.8422], ["Ti", 0.4882, 0.3994, 0.7103], ["Al", 0.5538, 0.8307, 0.6928], ["Al", 0.9415, 0.997, 0.5275], ["O", 0.9608, 0.1237, 0.4963], ["O", 0.04, 0.4353, 0.4958], ["O", 0.2509, 0.8075, 0.4853], ["O", 0.6522, 0.0668, 0.5225], ["O", 0.0029, 0.7825, 0.6558], ["O", 0.8237, 0.9034, 0.5408], ["Al", 0.5406, 0.4751, 0.6207], ["O", 0.1254, 0.1427, 0.449], ["Al", 0.054, 0.5412, 0.5392], ["Ti", 0.603, 0.2252, 0.5028], ["O", 0.015, 0.7236, 0.8323], ["Al", 0.0102, 0.1975, 0.6925], ["O", 0.79, 0.6318, 0.6537], ["O", 0.5407, 0.2318, 0.7095], ["Al", 0.6144, 0.6522, 0.509], ["Ti", 0.3386, 0.6739, 0.8494], ["Al", 0.3539, 0.8735, 0.5187], ["Al", 0.8369, 0.7287, 0.5324], ["Al", 0.0243, 0.1008, 0.8626], ["O", 0.2048, 0.6003, 0.5492], ["Al", 0.2413, 0.9513, 0.8293], ["O", 0.9586, 0.1542, 0.8184], ["O", 0.0004, 0.3226, 0.6621], ["O", 0.8502, 0.8112, 0.9709], ["O", 0.4083, 0.1775, 0.5109], ["O", 0.5671, 0.1867, 0.8298], ["Al", 0.8101, 0.0073, 0.9041], ["Ti", 0.0537, 0.4464, 0.635], ["Al", 0.5136, 0.0776, 0.7036], ["O", 0.8692, 0.8756, 0.8785], ["Ti", 0.658, 0.9182, 0.5335], ["O", 0.3441, 0.4418, 0.7027], ["Al", 0.9107, 0.0396, 0.6214], ["O", 0.7334, 0.2857, 0.4817], ["Ti", 0.4535, 0.0583, 0.9449], ["O", 0.151, 0.1832, 0.8747], ["O", 0.7204, 0.9946, 0.9468], ["O", 0.0822, 0.6319, 0.9815], ["Al", 0.1877, 0.198, 0.9298], ["O", 0.6149, 0.9755, 0.6824], ["O", 0.6026, 0.921, 0.5918], ["O", 0.2358, 0.3207, 0.4682], ["O", 0.7363, 0.5917, 0.5389], ["O", 0.9097, 0.2262, 0.7354], ["O", 0.1056, 0.1335, 0.7324], ["O", 0.2429, 0.6633, 0.7139], ["O", 0.2599, 0.6625, 0.6326], ["O", 0.8549, 0.423, 0.8001], ["O", 0.4747, 0.9273, 0.4902], ["O", 0.2691, 0.9928, 0.5436], ["O", 0.8945, 0.3947, 0.9714], ["Al", 0.5149, 0.7803, 0.5941], ["O", 0.4553, 0.8194, 0.649], ["O", 0.2338, 0.8951, 0.6173], ["O", 0.3803, 0.3681, 0.9872], ["Al", 0.8277, 0.3525, 0.7508], ["O", 0.5341, 0.152, 0.9769], ["O", 0.5603, 0.8934, 0.8195], ["Al", 0.5366, 0.79, 0.9104], ["O", 0.6292, 0.6038, 0.4563], ["O", 0.5876, 0.7501, 0.9607], ["Al", 0.232, 0.7336, 0.5866], ["O", 0.4524, 0.3386, 0.6369], ["O", 0.5965, 0.6359, 0.6064], ["O", 0.0098, 0.0168, 0.5773], ["O", 0.1234, 0.8089, 0.556], ["Al", 0.1506, 0.9842, 0.7377], ["O", 0.7033, 0.0135, 0.8621], ["O", 0.6569, 0.7319, 0.7102], ["O", 0.8111, 0.3881, 0.8839], ["O", 0.2596, 0.9803, 0.7759], ["O", 0.576, 0.5163, 0.7461], ["Al", 0.8608, 0.771, 0.6377], ["O", 0.4487, 0.8563, 0.7329]]}, "structure_after_r2scan": {"lattice_angstrom": [[11.347, 0.0, 0.0], [0.0, 11.347, 0.0], [0.0, 0.0, 32.385]], "sites_fractional": [["Al", 0.0225, 0.0174, 0.4495], ["Ga", 0.232, 0.2312, 0.4173], ["Al", 0.0413, 0.5127, 0.4471], ["Ga", 0.2392, 0.7348, 0.4304], ["Al", 0.5116, 0.9981, 0.446], ["Ga", 0.7221, 0.2254, 0.428], ["Al", 0.5158, 0.4914, 0.4518], ["Ga", 0.729, 0.7155, 0.4333], ["As", 0.1105, 0.382, 0.389], ["As", 0.3825, 0.1065, 0.3929], ["As", 0.1193, 0.8805, 0.3947], ["As", 0.3817, 0.6075, 0.3991], ["As", 0.6173, 0.3788, 0.3918], ["As", 0.8767, 0.1087, 0.3972], ["As", 0.619, 0.8669, 0.3963], ["As", 0.885, 0.6102, 0.399], ["Al", 0.9886, 0.2425, 0.3501], ["Ga", 0.2466, 0.9946, 0.3493], ["Al", 0.9974, 0.748, 0.3524], ["Ga", 0.2518, 0.5015, 0.3498], ["Al", 0.4993, 0.2475, 0.3502], ["Ga", 0.7467, 0.9932, 0.3514], ["Al", 0.495, 0.7432, 0.3519], ["Ga", 0.7511, 0.4969, 0.3512], ["As", 0.1246, 0.125, 0.3066], ["As", 0.3754, 0.375, 0.3066], ["As", 0.1246, 0.625, 0.3066], ["As", 0.3754, 0.875, 0.3066], ["As", 0.6246, 0.125, 0.3066], ["As", 0.8754, 0.375, 0.3066], ["As", 0.6246, 0.625, 0.3066], ["As", 0.8754, 0.875, 0.3066], ["Al", 0.0, 0.0, 0.2628], ["Ga", 0.25, 0.25, 0.2628], ["Al", 0.0, 0.5, 0.2628], ["Ga", 0.25, 0.75, 0.2628], ["Al", 0.5, 0.0, 0.2628], ["Ga", 0.75, 0.25, 0.2628], ["Al", 0.5, 0.5, 0.2628], ["Ga", 0.75, 0.75, 0.2628], ["As", 0.1246, 0.375, 0.219], ["As", 0.3754, 0.125, 0.219], ["As", 0.1246, 0.875, 0.219], ["As", 0.3754, 0.625, 0.219], ["As", 0.6246, 0.375, 0.219], ["As", 0.8754, 0.125, 0.219], ["As", 0.6246, 0.875, 0.219], ["As", 0.8754, 0.625, 0.219], ["Al", 0.0, 0.25, 0.1752], ["Ga", 0.25, 0.0, 0.1752], ["Al", 0.0, 0.75, 0.1752], ["Ga", 0.25, 0.5, 0.1752], ["Al", 0.5, 0.25, 0.1752], ["Ga", 0.75, 0.0, 0.1752], ["Al", 0.5, 0.75, 0.1752], ["Ga", 0.75, 0.5, 0.1752], ["As", 0.1246, 0.125, 0.1314], ["As", 0.3754, 0.375, 0.1314], ["As", 0.1246, 0.625, 0.1314], ["As", 0.3754, 0.875, 0.1314], ["As", 0.6246, 0.125, 0.1314], ["As", 0.8754, 0.375, 0.1314], ["As", 0.6246, 0.625, 0.1314], ["As", 0.8754, 0.875, 0.1314], ["Al", 0.9993, 0.0032, 0.0838], ["Ga", 0.2403, 0.2589, 0.0895], ["Al", 0.995, 0.5057, 0.088], ["Ga", 0.245, 0.7572, 0.0855], ["Al", 0.4988, 0.0028, 0.0903], ["Ga", 0.7489, 0.2534, 0.0875], ["Al", 0.5008, 0.5043, 0.0853], ["Ga", 0.7545, 0.7447, 0.0884], ["As", 0.1205, 0.3842, 0.0443], ["As", 0.3713, 0.1327, 0.052], ["As", 0.1178, 0.8774, 0.0335], ["As", 0.3808, 0.6428, 0.0412], ["As", 0.6351, 0.3823, 0.0409], ["As", 0.8778, 0.14, 0.0404], ["As", 0.6323, 0.8839, 0.0483], ["As", 0.8889, 0.6412, 0.0432], ["Al", 0.9942, 0.2764, 0.9949], ["Ga", 0.2776, 0.998, 0.0046], ["Al", 0.0077, 0.7539, 0.9776], ["Ga", 0.2194, 0.541, 0.0065], ["Al", 0.4874, 0.2584, 0.0076], ["Ga", 0.7434, 0.0126, 0.0031], ["Al", 0.5003, 0.7905, 0.0012], ["Ga", 0.7932, 0.4906, 0.002], ["O", 0.5819, 0.7523, 0.5422], ["O", 0.7907, 0.1121, 0.6082], ["O", 0.5829, 0.4811, 0.6722], ["O", 0.1608, 0.1955, 0.5365], ["O", 0.0828, 0.7659, 0.9237], ["Al", 0.4394, 0.1629, 0.6327], ["O", 0.3955, 0.0164, 0.8376], ["O", 0.1209, 0.9406, 0.8554], ["O", 0.6906, 0.7493, 0.8893], ["O", 0.0885, 0.1988, 0.9654], ["Ti", 0.566, 0.2041, 0.7733], ["O", 0.0101, 0.5358, 0.9015], ["O", 0.9968, 0.4732, 0.5847], ["Ti", 0.7505, 0.5606, 0.5958], ["Al", 0.214, 0.3197, 0.8599], ["O", 0.8246, 0.8119, 0.7991], ["O", 0.3321, 0.1837, 0.5947], ["O", 0.4994, 0.3506, 0.475], ["O", 0.2708, 0.5444, 0.9498], ["Al", 0.3253, 0.892, 0.6603], ["O", 0.3325, 0.8034, 0.8227], ["Al", 0.1011, 0.7578, 0.5008], ["O", 0.5127, 0.0489, 0.7577], ["O", 0.7778, 0.5562, 0.9452], ["Al", 0.0772, 0.5571, 0.8508], ["Al", 0.1544, 0.9329, 0.5769], ["O", 0.2165, 0.3993, 0.6272], ["O", 0.3267, 0.3753, 0.5417], ["O", 0.2108, 0.8699, 0.6989], ["Ti", 0.447, 0.9056, 0.7836], ["Al", 0.7476, 0.7091, 0.9419], ["Ti", 0.7632, 0.3311, 0.8338], ["O", 0.0176, 0.7135, 0.7422], ["Al", 0.3016, 0.1277, 0.5451], ["O", 0.4183, 0.4969, 0.5933], ["O", 0.0891, 0.5416, 0.6745], ["Ti", 0.5443, 0.0336, 0.8593], ["O", 0.9985, 0.0575, 0.6614], ["O", 0.4692, 0.5636, 0.5055], ["O", 0.5998, 0.1221, 0.4489], ["O", 0.8473, 0.6985, 0.5867], ["Ti", 0.1038, 0.7151, 0.6969], ["O", 0.6136, 0.4059, 0.8338], ["Ti", 0.0875, 0.2412, 0.4926], ["Ti", 0.495, 0.3025, 0.8687], ["Al", 0.684, 0.2301, 0.5999], ["Al", 0.3682, 0.3043, 0.4959], ["O", 0.4256, 0.5646, 0.815], ["Al", 0.1415, 0.6141, 0.9276], ["O", 0.3001, 0.0854, 0.9497], ["O", 0.2475, 0.3334, 0.9142], ["O", 0.1192, 0.6438, 0.4579], ["Al", 0.0327, 0.817, 0.8756], ["O", 0.5887, 0.1288, 0.6295], ["Al", 0.8839, 0.4578, 0.922], ["O", 0.3769, 0.7609, 0.5642], ["O", 0.9817, 0.6556, 0.5185], ["O", 0.6004, 0.2521, 0.5563], ["O", 0.4141, 0.9098, 0.9814], ["O", 0.5168, 0.9322, 0.9065], ["O", 0.9477, 0.0818, 0.9035], ["O", 0.4931, 0.1514, 0.8989], ["O", 0.4721, 0.334, 0.7703], ["Al", 0.9963, 0.0985, 0.7677], ["O", 0.0291, 0.9373, 0.7676], ["O", 0.8163, 0.9009, 0.6348], ["O", 0.4376, 0.6934, 0.8925], ["Ti", 0.2587, 0.5416, 0.673], ["O", 0.8113, 0.4492, 0.7181], ["Ti", 0.741, 0.8492, 0.8434], ["Al", 0.3388, 0.3515, 0.5971], ["Ti", 0.7053, 0.558, 0.7007], ["O", 0.3952, 0.0449, 0.6692], ["O", 0.2075, 0.6186, 0.8742], ["Al", 0.3614, 0.5305, 0.5431], ["Al", 0.6805, 0.9925, 0.6295], ["O", 0.1261, 0.4211, 0.8351], ["O", 0.7397, 0.7596, 0.4901], ["O", 0.4794, 0.4085, 0.9077], ["Al", 0.3552, 0.4177, 0.9401], ["O", 0.0218, 0.897, 0.4887], ["Al", 0.5257, 0.4694, 0.7936], ["Al", 0.9735, 0.7927, 0.7852], ["O", 0.716, 0.2544, 0.7718], ["O", 0.6948, 0.3946, 0.608], ["O", 0.3613, 0.305, 0.8423], ["Ti", 0.4994, 0.3841, 0.7104], ["Al", 0.5622, 0.8124, 0.6928], ["Al", 0.9435, 0.9838, 0.5268], ["O", 0.9635, 0.1114, 0.4961], ["O", 0.0428, 0.4246, 0.495], ["O", 0.2546, 0.7959, 0.4854], ["O", 0.6604, 0.0511, 0.5218], ["O", 0.0104, 0.7621, 0.6551], ["O", 0.8284, 0.8874, 0.541], ["Al", 0.5471, 0.4557, 0.6198], ["O", 0.1269, 0.1341, 0.4485], ["Al", 0.0596, 0.5274, 0.5386], ["Ti", 0.6064, 0.2109, 0.5025], ["O", 0.0292, 0.7104, 0.8321], ["Al", 0.0187, 0.1767, 0.6916], ["O", 0.8016, 0.608, 0.6522], ["O", 0.5469, 0.2174, 0.7095], ["Al", 0.6177, 0.6377, 0.5084], ["Ti", 0.3508, 0.661, 0.8493], ["Al", 0.3588, 0.8598, 0.5185], ["Al", 0.8409, 0.7151, 0.5319], ["Al", 0.0396, 0.0872, 0.8623], ["O", 0.2109, 0.5841, 0.5492], ["Al", 0.2592, 0.9419, 0.8298], ["O", 0.975, 0.1356, 0.8175], ["O", 0.0091, 0.3028, 0.6617], ["O", 0.8658, 0.7842, 0.9612], ["O", 0.4084, 0.1616, 0.5092], ["O", 0.5883, 0.1783, 0.8307], ["Al", 0.8279, 0.994, 0.9067], ["Ti", 0.0605, 0.4275, 0.6345], ["Al", 0.5234, 0.0633, 0.7023], ["O", 0.8857, 0.8674, 0.877], ["Ti", 0.6623, 0.902, 0.5323], ["O", 0.3566, 0.4288, 0.7012], ["Al", 0.9149, 0.0202, 0.6206], ["O", 0.7367, 0.275, 0.4833], ["Ti", 0.4618, 0.0482, 0.946], ["O", 0.1632, 0.1735, 0.8748], ["O", 0.7369, 0.995, 0.9489], ["O", 0.0882, 0.6198, 0.9805], ["Al", 0.1965, 0.1921, 0.93], ["O", 0.6222, 0.9573, 0.6823], ["O", 0.6061, 0.9048, 0.5916], ["O", 0.2373, 0.3099, 0.4687], ["O", 0.7413, 0.5766, 0.5378], ["O", 0.9206, 0.2054, 0.7351], ["O", 0.1173, 0.1135, 0.7307], ["O", 0.2487, 0.6423, 0.7139], ["O", 0.2612, 0.6498, 0.6326], ["O", 0.8635, 0.3971, 0.8005], ["O", 0.4813, 0.9141, 0.491], ["O", 0.272, 0.9781, 0.5431], ["O", 0.9019, 0.3846, 0.9711], ["Al", 0.5199, 0.7644, 0.5937], ["O", 0.4606, 0.8028, 0.6495], ["O", 0.2374, 0.8817, 0.6172], ["O", 0.389, 0.3522, 0.9857], ["Al", 0.8392, 0.3324, 0.7505], ["O", 0.5474, 0.1351, 0.9801], ["O", 0.5772, 0.8855, 0.8207], ["Al", 0.548, 0.7812, 0.9099], ["O", 0.6306, 0.5951, 0.4554], ["O", 0.5957, 0.7408, 0.9603], ["Al", 0.2365, 0.7182, 0.5857], ["O", 0.4586, 0.32, 0.6352], ["O", 0.6025, 0.6178, 0.6065], ["O", 0.0133, 0.0006, 0.5766], ["O", 0.1281, 0.7938, 0.5557], ["Al", 0.1658, 0.9658, 0.7379], ["O", 0.7182, 0.0027, 0.8646], ["O", 0.669, 0.7129, 0.7066], ["O", 0.8192, 0.3675, 0.8833], ["O", 0.275, 0.9669, 0.776], ["O", 0.5875, 0.5021, 0.7454], ["Al", 0.8675, 0.7506, 0.6373], ["O", 0.4676, 0.8349, 0.7359]]}, "definitions": "The barrier for holes is the channel's valence edge less the insulator's, and that for electrons is the insulator's conduction edge less the channel's. By our own rule, the glass's valence edge passes over one filled level for every 20 anions, which in oxides usually puts it 0.2 to 0.7 eV under the highest, and with nitrogen can put it further. Its conduction edge passes over up to as many empty levels that are spread over fewer than ten atoms.", "run_times": ["r²SCAN and HSE06 on the channel's crystal in our DFT code (8 atoms): 41 s on 16 vCPUs (AMD EPYC).", "melt, quench and vibrations of the glass with PET-MAD, 6 runs (114 atoms): 2,612 to 3,048 s each on 4 vCPUs (AMD EPYC).", "r²SCAN relaxation of the glass in our DFT code, 6 runs (114 atoms): 104 to 600 s each on 16 vCPUs (AMD EPYC, Intel Xeon).", "levels of the glass in our DFT code, once with HSE06 and twice with dielectric-dependent PBE0, 6 runs (114 atoms): 201 to 953 s each on 16 vCPUs (AMD EPYC).", "melt and quench of the insulator on the channel with PET-MAD, 10 runs (251 atoms): 577 to 1,556 s each on 16 vCPUs (AMD EPYC, Intel Xeon).", "r²SCAN relaxation of the stack in our DFT code, 10 runs (251 atoms): 213 to 813 s each on 16 vCPUs (AMD EPYC, Intel Xeon)."]}